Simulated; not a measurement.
{"formula": "Sc6CoRh5", "space_group": "Cmmm", "property": "magnetic moments under pressure", "method": {"name": "r²SCAN, from cells of slightly less and more volume with the shape and atoms relaxed, at 0 K", "program": "dft", "known_error": "In our tests of r²SCAN on three strongly magnetic metals, the net moment's fall with pressure was within 12% of the measured one in two of them, but three times too small in YFe₂, and in 29 crystals whose d ln m/d ln V was 1 or more, another meta-GGA found no magnetic order in half, and typically differed by a factor of two in the rest."}, "notes": ["The remaining notes are on the crystal's structure and ground state.", "r²SCAN puts the magnetic metals Cr, Fe and Co too low in energy beside many of their compounds, so one that has been made can seem unstable, most of all where that element is among its competing phases.", "r²SCAN can give a metal moments that are too large, or that the real one lacks, and can choose the wrong order."], "structure": {"cell": {"a": 4.525, "b": 13.575, "c": 6.41}, "sites": [["Sc", "4k", 0, 0, 0.2465], ["Sc", "8n", 0, 0.3347, 0.248], ["Co", "2b", 0.5, 0, 0], ["Rh", "2c", 0.5, 0, 0.5], ["Rh", "4i", 0, 0.1663, 0], ["Rh", "4j", 0, 0.1672, 0.5]], "relaxed_in": "r²SCAN", "starting_structure": "a calculated one from the Alexandria database"}, "values": {"log_moment_slope_with_log_volume": 2.04, "hydrostatic_bulk_modulus_GPa": 141}, "ground_state": {"method": "r²SCAN", "program": "dft", "energy_above_hull_meV_per_atom": 3, "magnetic_order": "ferromagnetic"}, "notes_on_the_results": {"notes": ["With 2% less and more volume (steps of 0.02 in ln V), and the shape and atoms relaxed, in the same magnetic order, the pressure changes by +2.93 and −2.69 GPa, which is a bulk modulus of 141 GPa. Each 1% of volume changes a by 0.33%, b by 0.33% and c by 0.34%.", "The integral of the spin density's size, which is 0.24 μB per atom, changes by −4.12% when squeezed and by +4.04% when stretched, so d ln m/d ln V is 2.04. The net moment changes by +0.002 and −0.003 μB per formula unit."]}, "run_times": {"this_property": ["r²SCAN relaxation in a fixed cell, 6 runs (12 atoms, 432 k-points, spin-polarised): from 30 s (2 steps) to 53 s (3 steps) on 16 vCPUs, summing to 4.2 min."]}}